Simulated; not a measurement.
{"series": "Capture at the (0/-1) level of v_O in α-Al₂O₃, alone and with a neighbouring defect", "what_changes": "the neighbour", "about": "These values are gathered from the members' own records, and the series may have further members that aren't given here. A pair of members is compared in the methods that have both. The methods disagree on it if two put it in opposite orders, each by more than any stated margin, and it's otherwise too close to tell if one is within that margin. Signs are counted likewise. A percentage is null where the mean size is within the margin. Agreement between methods doesn't show that they're right.", "quantities": [{"quantity": "the level above the valence band, in eV", "methods_and_checks": ["DFT, in supercells of 120 to 224 sites, with the screened hybrid HSE06, r²SCAN with 1/ε∞ of exact exchange (DD-r²SCAN), the middle-range hybrid HISS and plain r²SCAN. Each has its own band edges and its own curves, along the line between the two charges' minima. A small v is a vacancy. HSE06's levels passed their lab check, missing 55 measured ones, mostly in Si, Ge and GaN, by 0.13 eV on average (10% of the gap), while HISS's and r²SCAN's failed it. HSE06's differences within a host missed by 0.14 eV, nearly their own mean size, its only three in oxides were about 0.4 eV too shallow, and no gate oxide or silicon nitride was checked."], "members": [{"member": "v_O", "note": "-1 is never the stable charge.", "HSE06": 7.9, "DD-r²SCAN": 9.06, "HISS": 8.68, "r²SCAN": 7.08}, {"member": "v_Al–v_O", "HSE06": 1.65, "DD-r²SCAN": 2.73, "HISS": 2.19, "r²SCAN": 1.04}, {"member": "v_O–v_O", "HSE06": 7.09, "DD-r²SCAN": 8.25, "HISS": 7.85, "r²SCAN": 6.3}, {"member": "v_O–H_i", "note": "0 is never the stable charge. Its own record has further notes.", "HSE06": 6.93, "DD-r²SCAN": 8.26, "HISS": 7.76, "r²SCAN": 6.22}, {"member": "C_Al–v_O", "note": "0 is never the stable charge. Its own record has further notes. In C_Al–v_O(0), C has left its site. The search for starts, in HSE06 or r²SCAN, met a state well under its own lowest C_Al–v_O(-1), at this charge or another, in which the host had rearranged further or another defect had formed. That state wasn't taken as a start.", "HSE06": 4.45, "DD-r²SCAN": 5.3, "HISS": 4.99, "r²SCAN": 3.52}, {"member": "C_O–v_O", "note": "Its own record has further notes.", "HSE06": 4.98, "DD-r²SCAN": 6.06, "HISS": 5.69, "r²SCAN": 4.12}, {"member": "N_O–v_O", "HSE06": 4.65, "DD-r²SCAN": 5.9, "HISS": 5.42, "r²SCAN": 3.93}, {"member": "F_O–v_O", "HSE06": 7.05, "DD-r²SCAN": 8.34, "HISS": 7.86, "r²SCAN": 6.39}, {"member": "Mg_Al–v_O", "HSE06": 4.65, "DD-r²SCAN": 5.88, "HISS": 5.41, "r²SCAN": 3.92}, {"member": "Cl_O–v_O", "note": "Its own record has further notes.", "HSE06": 7.04, "DD-r²SCAN": 8.32, "HISS": 7.83, "r²SCAN": 6.36}, {"member": "Ca_Al–v_O", "HSE06": 4.95, "DD-r²SCAN": 6.18, "HISS": 5.7, "r²SCAN": 4.25}, {"member": "Zn_Al–v_O", "HSE06": 3.98, "DD-r²SCAN": 5.2, "HISS": 4.71, "r²SCAN": 3.18}, {"member": "Ga_Al–v_O", "note": "Its own record has further notes.", "HSE06": 7.17, "DD-r²SCAN": 8.27, "HISS": 7.9, "r²SCAN": 6.33}, {"member": "Ge_Al–v_O", "HSE06": 5.99, "DD-r²SCAN": 7.27, "HISS": 6.77, "r²SCAN": 5.27}, {"member": "Y_Al–v_O", "HSE06": 6.91, "DD-r²SCAN": 7.99, "HISS": 7.65, "r²SCAN": 6.08}, {"member": "La_Al–v_O", "HSE06": 6.97, "DD-r²SCAN": 8.05, "HISS": 7.69, "r²SCAN": 6.1}, {"member": "Hf_Al–v_O", "note": "Its own record has further notes.", "HSE06": 6.56, "DD-r²SCAN": 7.64, "HISS": 7.3, "r²SCAN": 5.73}], "agreement": {"margin": 0.03, "all methods": {"on_each_member's_sign": {"agree": 17, "disagree": 0}, "on_each_pair's_order": {"agree": 123, "disagree": 5, "too_close_to_tell": 8}}, "DD-r²SCAN against HSE06": {"on_each_member's_sign": {"agree": 17, "disagree": 0}, "on_each_pair's_order": {"agree": 124, "disagree": 5, "too_close_to_tell": 7}, "mean_difference": 1.16, "mean_absolute_difference_as_percent_of_the_mean_size": 20.0, "mean_absolute_difference_in_changes_between_members_as_percent_of_their_mean_size": 7.4}, "HISS against HSE06": {"on_each_member's_sign": {"agree": 17, "disagree": 0}, "on_each_pair's_order": {"agree": 129, "too_close_to_tell": 6}, "mean_difference": 0.734, "mean_absolute_difference_as_percent_of_the_mean_size": 12.6, "mean_absolute_difference_in_changes_between_members_as_percent_of_their_mean_size": 4.5}, "r²SCAN against HSE06": {"on_each_member's_sign": {"agree": 17, "disagree": 0}, "on_each_pair's_order": {"agree": 125, "disagree": 4, "too_close_to_tell": 7}, "mean_difference": -0.771, "mean_absolute_difference_as_percent_of_the_mean_size": 13.2, "mean_absolute_difference_in_changes_between_members_as_percent_of_their_mean_size": 5.7}}}, {"quantity": "the mean of the two charges' relaxation energies, in eV", "methods_and_checks": ["DFT, in supercells of 120 to 224 sites, with the screened hybrid HSE06, r²SCAN with 1/ε∞ of exact exchange (DD-r²SCAN), the middle-range hybrid HISS and plain r²SCAN. Each has its own band edges and its own curves, along the line between the two charges' minima. A small v is a vacancy. These missed their lab check: 20 in HSE06, mostly in GaN, were too large by 0.17 eV on average (53% of their mean), as an offset and not a factor, though changes within a host were good to 28%."], "members": [{"member": "v_O", "note": "-1 is never the stable charge. HSE06's, DD-r²SCAN's, HISS's and r²SCAN's rest on an extended curve.", "DD-r²SCAN": 1.85, "HISS": 1.88, "r²SCAN": 1.68}, {"member": "v_Al–v_O", "HSE06": 1.33, "DD-r²SCAN": 1.64, "HISS": 1.63, "r²SCAN": 0.81}, {"member": "v_O–v_O", "DD-r²SCAN": 1.25, "HISS": 1.28, "r²SCAN": 1.14}, {"member": "v_O–H_i", "note": "0 is never the stable charge. Its own record has further notes.", "HSE06": 2.11, "DD-r²SCAN": 2.23, "HISS": 2.26, "r²SCAN": 2.06}, {"member": "C_Al–v_O", "note": "0 is never the stable charge. Its own record has further notes. In C_Al–v_O(0), C has left its site.", "HSE06": 2.89, "DD-r²SCAN": 3.13, "HISS": 3.17, "r²SCAN": 2.78}, {"member": "C_O–v_O", "note": "Its own record has further notes.", "HSE06": 1.4, "DD-r²SCAN": 1.48, "HISS": 1.5, "r²SCAN": 1.36}, {"member": "N_O–v_O", "HSE06": 1.62, "DD-r²SCAN": 1.68, "HISS": 1.72, "r²SCAN": 1.58}, {"member": "F_O–v_O", "HSE06": 1.32, "DD-r²SCAN": 1.41, "HISS": 1.41}, {"member": "Mg_Al–v_O", "HSE06": 1.61, "DD-r²SCAN": 1.67, "HISS": 1.7, "r²SCAN": 1.57}, {"member": "Cl_O–v_O", "note": "Its own record has further notes.", "HSE06": 1.32, "DD-r²SCAN": 1.41, "HISS": 1.42}, {"member": "Ca_Al–v_O", "DD-r²SCAN": 1.6, "HISS": 1.63, "r²SCAN": 1.51}, {"member": "Zn_Al–v_O", "HSE06": 1.67, "HISS": 1.78, "r²SCAN": 1.62}, {"member": "Ga_Al–v_O", "note": "Its own record has further notes.", "HSE06": 1.53, "HISS": 1.7, "r²SCAN": 1.5}, {"member": "Ge_Al–v_O", "HSE06": 1.27, "DD-r²SCAN": 1.37, "HISS": 1.38, "r²SCAN": 1.25}, {"member": "Y_Al–v_O", "HSE06": 1.26, "DD-r²SCAN": 1.33, "HISS": 1.33, "r²SCAN": 1.24}, {"member": "La_Al–v_O", "HSE06": 1.28, "DD-r²SCAN": 1.36, "HISS": 1.37, "r²SCAN": 1.24}, {"member": "Hf_Al–v_O", "note": "Its own record has further notes.", "HSE06": 1.14, "r²SCAN": 1.13}]}, {"quantity": "the classical barrier to capturing an electron, in eV, where the level is in the gap and the curves give one under 2.5", "methods_and_checks": ["DFT, in supercells of 120 to 224 sites, with the screened hybrid HSE06, r²SCAN with 1/ε∞ of exact exchange (DD-r²SCAN), the middle-range hybrid HISS and plain r²SCAN. Each has its own band edges and its own curves, along the line between the two charges' minima. A small v is a vacancy. These missed their lab check: half of 16 in HSE06 were 0.12 to 2.3 eV where the measured activation energy is under 0.09, so a high one doesn't show that the real capture is slow."], "members": [{"member": "v_O", "note": "-1 is never the stable charge. HSE06's, DD-r²SCAN's and r²SCAN's rest on an extended curve.", "DD-r²SCAN": 0.07}, {"member": "v_Al–v_O", "note": "HSE06's is over 2.5."}, {"member": "v_O–v_O", "HSE06": 0.0, "HISS": 0.05, "r²SCAN": 0.01}, {"member": "v_O–H_i", "note": "0 is never the stable charge. Its own record has further notes.", "DD-r²SCAN": 0.0, "HISS": 0.02}, {"member": "C_Al–v_O", "note": "0 is never the stable charge. Its own record has further notes. In C_Al–v_O(0), C has left its site. HSE06's, HISS's and r²SCAN's rest on an extended curve.", "HSE06": 0.08, "HISS": 0.04, "r²SCAN": 0.03}, {"member": "C_O–v_O", "note": "Its own record has further notes."}, {"member": "N_O–v_O"}, {"member": "F_O–v_O", "HSE06": 0.01, "DD-r²SCAN": 0.03, "HISS": 0.01, "r²SCAN": 0.06}, {"member": "Mg_Al–v_O"}, {"member": "Cl_O–v_O", "note": "Its own record has further notes.", "HSE06": 0.01, "DD-r²SCAN": 0.04, "HISS": 0.01, "r²SCAN": 0.05}, {"member": "Ca_Al–v_O"}, {"member": "Zn_Al–v_O"}, {"member": "Ga_Al–v_O", "note": "Its own record has further notes. HSE06's, DD-r²SCAN's and r²SCAN's rest on an extended curve.", "HSE06": 0.06, "DD-r²SCAN": 0.01, "HISS": 0.0, "r²SCAN": 0.08}, {"member": "Ge_Al–v_O", "r²SCAN": 0.08}, {"member": "Y_Al–v_O", "HSE06": 0.0, "HISS": 0.04, "r²SCAN": 0.01}, {"member": "La_Al–v_O", "HSE06": 0.0, "HISS": 0.02, "r²SCAN": 0.01}, {"member": "Hf_Al–v_O", "note": "Its own record has further notes.", "HSE06": 0.04, "r²SCAN": 0.02}]}, {"quantity": "the classical barrier to capturing a hole, in eV, where the level is in the gap and the curves give one under 2.5", "methods_and_checks": ["DFT, in supercells of 120 to 224 sites, with the screened hybrid HSE06, r²SCAN with 1/ε∞ of exact exchange (DD-r²SCAN), the middle-range hybrid HISS and plain r²SCAN. Each has its own band edges and its own curves, along the line between the two charges' minima. A small v is a vacancy. These missed their lab check: half of 16 in HSE06 were 0.12 to 2.3 eV where the measured activation energy is under 0.09, so a high one doesn't show that the real capture is slow."], "members": [{"member": "v_O", "note": "-1 is never the stable charge. HSE06's is over 2.5."}, {"member": "v_Al–v_O", "note": "HSE06's, HISS's and r²SCAN's rest on an extended curve.", "HISS": 0.06, "r²SCAN": 0.04}, {"member": "v_O–v_O", "note": "HSE06's is over 2.5."}, {"member": "v_O–H_i", "note": "0 is never the stable charge. Its own record has further notes. HSE06's is over 2.5."}, {"member": "C_Al–v_O", "note": "0 is never the stable charge. Its own record has further notes. In C_Al–v_O(0), C has left its site. HSE06's is not found, as the level stops moving."}, {"member": "C_O–v_O", "note": "Its own record has further notes. HSE06's and r²SCAN's rest on an extended curve."}, {"member": "N_O–v_O", "note": "HSE06's and HISS's rest on an extended curve."}, {"member": "F_O–v_O", "note": "HSE06's is over 2.5."}, {"member": "Mg_Al–v_O", "note": "r²SCAN's rests on an extended curve."}, {"member": "Cl_O–v_O", "note": "Its own record has further notes. HSE06's is over 2.5."}, {"member": "Ca_Al–v_O"}, {"member": "Zn_Al–v_O"}, {"member": "Ga_Al–v_O", "note": "Its own record has further notes. HSE06's is over 2.5."}, {"member": "Ge_Al–v_O", "note": "HSE06's is over 2.5."}, {"member": "Y_Al–v_O", "note": "HSE06's is over 2.5."}, {"member": "La_Al–v_O", "note": "HSE06's is over 2.5."}, {"member": "Hf_Al–v_O", "note": "Its own record has further notes. HSE06's is over 2.5."}]}]}